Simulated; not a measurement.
{"formula": "Ca2Ag3Zn5", "space_group": "P-4m2", "property": "orbital make-up of the electronic states", "method": {"name": "r²SCAN, with Löwdin's projections of the states", "program": "our DFT code", "known_error": "In our tests on 61 crystals, our DFT code and VASP agreed within 0.05 eV on a centre and 1 point on a share nine times in ten, but another choice of orbitals often changes a share by 10 to 60% of itself, and typically moves a centre by 0.1 eV, or by 0.3 for an early metal's d and 0.7 for a metal's p."}, "notes": ["Our DFT code projects the states on free atoms' orbitals, made orthogonal by Löwdin's method, and our own script averages over energy, so counts and shares are approximate.", "A shell's centre is the mean energy of the middle 80% of its filled states, over all its element's atoms, and its marks are the means around their 10% and 90% points. Its count includes its share of the bonds, so a formally empty shell has one too.", "In our tests against measurement (in arXiv:1505.05245 and arXiv:2007.11150), r²SCAN put the d states of Zn and Cd 1.6 to 3.2 eV too high.", "Energies are from the Fermi level, and states are counted down to −12 eV, or −17 for Zn 3d. A shell may have gaps between its marks, so its centre is a mean and needn't be a level. Weight in a distant band can pull a mark far out, and the centre too.", "Densities of states are of both spins, and are converged to about 5%, except beside narrow peaks and in dips. Those at the Fermi level are averaged over about 0.1 eV, so beside a steep edge they take in its tail.", "The empty d shell of Ca is projected on for the shares, and not for the counts.", "The d shell of Ca is wide enough to take in part of the neighbours' states, so its weight at the Fermi level can be too high."], "caution": "Some of these results are doubtful; see the notes after them.", "structure": {"cell": {"a": 4.07, "c": 11.878}, "sites": [["Ca", "2g", 0, 0.5, 0.2675], ["Ag", "1a", 0, 0, 0], ["Ag", "2g", 0, 0.5, 0.8461], ["Zn", "1b", 0.5, 0.5, 0], ["Zn", "1c", 0.5, 0.5, 0.5], ["Zn", "1d", 0, 0, 0.5], ["Zn", "2g", 0, 0.5, 0.6289]], "relaxed_in": "r²SCAN", "starting_structure": "a calculated one from the Alexandria database"}, "values": {"filled_shells": {"Ag 4d": {"electrons_per_atom": 9.9, "centre_eV": -5.06, "lower_mark_eV": -6.0, "upper_mark_eV": -4.0}, "Zn 3d": {"electrons_per_atom": 10.0, "centre_eV": -7.47, "lower_mark_eV": -7.9, "upper_mark_eV": -7.0}}, "states_at_the_fermi_level_per_eV_per_atom": 0.4, "mean_states_per_eV_per_atom_in_ranges_from_the_fermi_level": {"−1.5 to 0 eV": 0.37, "−0.3 to 0 eV": 0.38, "0 to 0.3 eV": 0.38, "0 to 1.5 eV": 0.4}, "shares_at_the_fermi_level_percent": {"Ca 3d": 27, "Ag 4d": 2, "Zn 3d": 1, "the rest": 70}, "states_at_the_fermi_level_per_eV_per_atom_of_its_element": {"Ca 3d": 0.54, "Ag 4d": 0.031, "Zn 3d": 0.006}}, "ground_state": {"method": "r²SCAN", "program": "our DFT code", "energy_above_hull_meV_per_atom": 60, "magnetic_order": "none"}, "notes_on_the_results": {"notes": ["Within 1.5 eV of the Fermi level the density of states, per eV and atom and averaged over about 0.1 eV, is highest (0.44) at +0.90 eV. Within 1.5 eV of the Fermi level it is lowest (0.25) at the lower end of that range.", "The rest of the states lies in shells that aren't named, such as most elements' outer s, or in no orbital, as between the atoms. At the Fermi level it is so large that the named shells are a poor description. Most metals' empty p shells aren't projected on, so their neighbours' counts and shares take in part of that weight."]}, "run_times": {"this_property": ["Our DFT code, r²SCAN single point with density of states, 2 runs (10 atoms, 243 k-points, 1,536-point k-mesh for the density of states): 20 s each on 16 vCPUs (AMD EPYC).", "Of these, the runs added for the analysis of the shells (methods run: r²SCAN) used 5.3 vCPU-minutes.", "Of these, the runs added for the analysis of the Fermi level (methods run: r²SCAN) used 5.3 vCPU-minutes.", "A calculation may also rest on runs that weren't added for it."]}}